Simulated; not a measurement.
{"formula": "AgI", "space_group": "P4/nmm", "property": "lattice thermal conductivity", "of": {"temperature_K": 600}, "method": {"name": "the phonons' Boltzmann equation with three-phonon, four-phonon and isotope scattering, and wave-like tunnelling between branches, on forces from r²SCAN+rVV10", "program": "The DFT code, phono3py 4.13 and FourPhonon 1.3, with our own scripts for the force constants", "known_error": "In our tests near 300 K, some in PBEsol, crystals that were too anharmonic for this method or had imaginary modes came out at 0.3 to 4 times the measured value."}, "notes": ["Wavevectors q are in the reciprocal axes of the conventional cell.", "The values leave out spin–orbit coupling.", "The remaining notes are on the crystal's structure and ground state.", "r²SCAN+rVV10 puts Cu's and Ag's filled d levels too high, so such a compound's gap is typically 1 to 2 eV too narrow, and can close.", "With spin–orbit coupling a gap in r²SCAN+rVV10 is usually too narrow, so it needn't be nearer the real one than the gap without."], "caution": "Some of these results are doubtful; see the notes after them.", "structure": {"origin_choice": 2, "cell": {"a": 4.394, "c": 6.44}, "sites": [["Ag", "2a", 0.75, 0.25, 0], ["I", "2c", 0.25, 0.25, 0.2912]], "relaxed_in": "r²SCAN+rVV10", "starting_structure": "a calculated one from the Materials Project"}, "values": {"conductivity_W_per_m_K": null}, "ground_state": {"method": "r²SCAN+rVV10", "program": "dft", "energy_above_hull_meV_per_atom": 0, "magnetic_order": "none"}, "notes_on_the_results": {"notes": ["The conductivity isn't settled, since in displacements as large as thermal motion's at 600 K the cubic forces are 45.8% of the harmonic ones, and we trust force constants of the lattice at rest only up to 30%. The fitted force constants give no imaginary phonon.", "Its phonons' widths are on average 80.5% of their frequencies, counting none as over 100%, where we trust this perturbation theory only up to 8%. Without four-phonon scattering, whose calculated rates are unsure once they are so high, the mean width would be 46.9%. Much of the heat would pass by tunnelling between modes, which this method overestimates in a crystal of weakly bound layers, chains or molecules. The solution itself came to 0.15 W/(m K), as a mean over directions. That and the figures below may be far off, and count as no values. In our tests, crystals that were too anharmonic mostly came out at 0.4 to 0.9 times their measured conductivities, but CuI at 4 times. The force constants were fitted to the forces in 96 randomly displaced supercells, with Born charges found by perturbation theory with r²SCAN.", "By direction, the solution came to 0.14 W/(m K) in the plane of a and b, and 0.18 along c. The lowest isn't settled, since much of it is tunnelling between modes, which this method overestimates across weakly bound layers or chains.", "The heat capacity is 1.33 MJ/(m³ K). In displacements as large as classical thermal motion's, the cubic forces are 46% of the harmonic ones. The strongest bonds set that figure, which says little of a loosely held atom. Over all the modes, most of which carry little heat, the phonons' widths are on average 80.5% of their frequencies, and would be 46.9% without four-phonon scattering. Four-phonon collisions make 62% of the scattering of those that carry the heat.", "Half of the heat is carried by phonons below 30 cm⁻¹, and nine tenths below 109, in a spectrum that reaches 139. Half is carried by free paths of over 0.11 nm, in modes that hold 4.9% of the heat capacity. Half is carried by phonons that are faster than 0.98 km/s, and half by those that live longer than 0.13 ps. These medians follow whichever modes still carry the heat, so more scattering can raise them.", "By frequency, in steps of 20 cm⁻¹ from zero, the shares of the heat are 38, 15, 3, 5, 20, 13 and 6%. By branch, counted from the lowest at each wavevector, the first 6 carry 16, 17, 17, 2, 1 and 5%, and the other 6 together 41%.", "These are the 8 modes with the largest shares of the heat on this mesh of 3,757 wavevectors, each with its number of equivalent wavevectors, its frequency, speed and lifetime, and their joint share: branch 3 at q = (1/17, 0, 0), ×4, 10 cm⁻¹, 2.2 km/s, 1.4 ps, 3.3%; branch 3 at q = (0, 0, 1/13), ×2, 6 cm⁻¹, 1.6 km/s, 6.5 ps, 3.2%; branch 3 at q = (1/17, 0, 1/13), ×8, 13 cm⁻¹, 2.1 km/s, 0.60 ps, 2.0%; branch 2 at q = (1/17, 1/17, 1/13), ×8, 9 cm⁻¹, 1.2 km/s, 1.7 ps, 1.7%; branch 1 at q = (1/17, 0, 1/13), ×8, 5 cm⁻¹, 0.94 km/s, 2.1 ps, 1.5%; branch 3 at q = (0, 0, 2/13), ×2, 12 cm⁻¹, 1.5 km/s, 3.1 ps, 1.1%; branch 2 at q = (1/17, 1/17, 0), ×4, 8 cm⁻¹, 1.2 km/s, 1.9 ps, 1.1%; branch 3 at q = (1/17, 0, 2/13), ×8, 17 cm⁻¹, 1.9 km/s, 0.45 ps, 1.0%. The modes nearest Γ also stand for the longer waves that the mesh misses, so their shares, and those of the lowest frequencies, depend on the mesh. The four-phonon rates are sampled at random, so the lifetime and share of a mode that is scattered mostly that way can be far off.", "It would be 40% higher without four-phonon scattering, the same with one isotope of each element, and the same by relaxation times, which treat every collision as resisting the flow. Tunnelling between modes gives 90% of it, or 0.14 W/(m K), which is left out of the shares of the heat above. In grains of 100 nm, whose walls scatter every phonon, it is 0.15 W/(m K), or 100% as much. That includes 0.14 W/(m K) of tunnelling, which was calculated again with the walls' scattering added to the modes' widths. Of the heat in those grains, tunnelling aside, half is carried below 31 cm⁻¹ and nine tenths below 109, and the lowest three branches carry 50%. Tunnelling isn't calculated again for the mean values without four-phonon scattering and with one isotope of each element, but is held at 0.14 W/(m K).", "By the fitted force constants, the lowest optical mode at Γ is 31 cm⁻¹, moving the atoms mostly perpendicular to c, with 54% of its kinetic energy on Ag and 46% on I; and the lowest mode of the waves that double the cell, at R, is 20 cm⁻¹, moving the atoms mostly perpendicular to c, with 51% of its kinetic energy on Ag and 49% on I. Under 40 cm⁻¹ the fit can be off by tens of cm⁻¹, and can hide a weak instability. A mode can be low because its atoms are heavy, so these shares needn't show which atom is held most loosely.", "At 600 K its phonons are strongly damped. Heat then also shifts their frequencies, which is left out, and can change the value by a third or more.", "A separate calculation of its harmonic spectrum, by frozen waves, found no imaginary mode at its own wavevectors."]}, "run_times": {"this_property": ["Drawing of randomly displaced supercells: 1 s on 4 vCPUs (Intel Xeon).", "r²SCAN+rVV10 single point, 66 runs: from 6 s (20 atoms, 16 k-points) to 44 s (32 atoms, 3×3×3 k-mesh) on 16 vCPUs, summing to 16 min.", "r²SCAN+rVV10 single point, 34 runs: from 10 s (16 atoms, 12 k-points) to 35 s (20 atoms, 12 k-points) on 4 vCPUs, summing to 13 min.", "r²SCAN DFPT permittivity and Born charges with their ground state (4 atoms, 108 k-points, further k-points of its own for the field's response): 62 s on 4 vCPUs (Intel Xeon).", "phono3py and FourPhonon, phonon Boltzmann transport with three-phonon scattering and randomly sampled four-phonon processes, after a fit of force constants to given forces (4 atoms, 3,757 three-phonon q-points): 99 s on 16 vCPUs (AMD EPYC).", "Together these used 5.7 vCPU-hours."]}}